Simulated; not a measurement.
{"material": "amorphous Al₀.₆La₀.₄O₀.₉₁N₀.₃₉ on GaN", "family": "amorphous insulators on GaN and silicon carbide", "design": {"channel": "GaN", "host": "Al", "guest": "La", "share": 0.4, "nitrogen": 0.3}, "what": "one periodic stack of amorphous Al₀.₆La₀.₄O₀.₉₁N₀.₃₉ and GaN(0001), with two interfaces", "formula": "Al30Ga120La20H18N142O51", "method": "Quenched from the melt with the learned potential PET-MAD, and partly relaxed in r²SCAN with the channel's inner planes held. The barriers use this stack's line-up, HSE06 edges for the channel, and dielectric-dependent PBE0 edges for the vibrating glass. The channel is two mirrored halves, whose backs are capped with hydrogen and face each other across a gap.", "check_against_measurements": {"summary": "Barriers for holes were compared with 18 photoemission values from three groups, mostly of simple oxides on GaN. A change of insulator within one group's values was 0.63 eV off, against 1.03 eV for predicting no change, but among the metal oxides alone it was hardly better than predicting no change. Barriers for electrons failed the same check (1.6 eV off, no better than no change), and oxynitrides, the interface's own dipole and the other properties are unchecked.", "properties": {"barrier for holes": {"bar": "missed, with an error in a change of 0.63 eV, where 0.5 was allowed and predicting no change gives 1.03", "least_change_taken_as_resolved": "0.65 eV"}}, "failed": {"barrier for electrons": "an error in a change of 1.63 eV, against a bar of 0.50 and 1.60 for predicting no change"}}, "known_limit": "Against 12 measured cases on GaN and SiC, ten of this method's conduction edges were within about 0.8 eV, as often high as low. MgO's was about 3 eV too low, and that of an oxide of Al and Ti 1.5 eV too high. So a change in the barrier for electrons between insulators was no better than predicting none.", "caveats": ["By our own rule, a cell is partly crystallised if its cations' strongest Bragg peak is over half a perfect crystal's. Glassy ones have 0.15 to 0.4 of it, and some lie between.", "The hybrid's gaps of these glasses can miss those of real films by about 2 eV either way. Silica's is 9.9 eV against a measured 8.9 (Afanas'ev and Stesmans, 2000), and MgO's barriers on GaN are 2.3 eV for holes and 0.1 for electrons, against a measured 1.2 and 2.8 (Supardan and colleagues, 2019)."], "against_photoemission": "This very pair wasn't compared. In the check's Al₂O₃ on GaN, the insulator's conduction edge over the channel's valence edge is 0.13 eV above the median of 3 series of measurements (whose values span 0.8 eV), and the barrier for holes is within 0.1 eV of the median of 2 series of measurements (whose values span 0.8 eV). In the check's Al₀.₆₄Ti₀.₃₆O₁.₆₈ on GaN, the insulator's conduction edge over the channel's valence edge is 1.55 eV above one group's measured value, and the barrier for holes is 0.66 eV above one group's measured value. Nitrogen moves the valence edge, and this design may miss by another amount.", "quench_ps": 13.8, "partly_crystallised": false, "strongest_bragg_peak_of_the_cations": 0.212, "barriers_ev": {"electrons": 2.23, "holes": -1.007}, "r2scan_gap_at_one_k_point_ev": 0.828, "largest_force_left_ev_angstrom": 0.126, "structure_from_learned_potential": {"lattice_angstrom": [[9.567, 5.524, 0.0], [-9.567, 5.524, 0.0], [0.0, 0.0, 46.895]], "sites_fractional": [["Ga", 0.9986, 0.5026, 0.5962], ["Ga", 0.1647, 0.8404, 0.5988], ["Ga", 0.9975, 0.0031, 0.599], ["Ga", 0.1646, 0.3343, 0.5971], ["Ga", 0.3387, 0.6756, 0.5999], ["Ga", 0.33, 0.1689, 0.5977], ["Ga", 0.5007, 0.505, 0.5907], ["Ga", 0.6681, 0.8406, 0.6015], ["Ga", 0.5014, 0.0031, 0.5973], ["Ga", 0.6675, 0.3373, 0.5964], ["Ga", 0.8358, 0.6697, 0.5961], ["Ga", 0.8357, 0.1698, 0.5993], ["N", 0.1671, 0.6722, 0.5852], ["N", 0.3348, 0.0041, 0.5852], ["N", 0.166, 0.1693, 0.5841], ["N", 0.3322, 0.5045, 0.5853], ["N", 0.5024, 0.8379, 0.5845], ["N", 0.4974, 0.3353, 0.5845], ["N", 0.6673, 0.6727, 0.5849], ["N", 0.833, 0.0033, 0.5846], ["N", 0.6675, 0.1684, 0.5846], ["N", 0.8332, 0.5016, 0.5833], ["N", 0.0016, 0.8397, 0.5837], ["N", 0.0001, 0.3367, 0.5841], ["Ga", 0.1671, 0.668, 0.5432], ["Ga", 0.3334, 0.9998, 0.5429], ["Ga", 0.1657, 0.166, 0.5427], ["Ga", 0.3311, 0.5007, 0.5422], ["Ga", 0.501, 0.8339, 0.5431], ["Ga", 0.4995, 0.3317, 0.5418], ["Ga", 0.6688, 0.6702, 0.5422], ["Ga", 0.8333, 0.0003, 0.5434], ["Ga", 0.6673, 0.166, 0.5428], ["Ga", 0.8338, 0.5003, 0.542], ["Ga", 0.0012, 0.8352, 0.5426], ["Ga", 0.999, 0.3329, 0.5425], ["N", 0.0, 0.5, 0.5293], ["N", 0.1667, 0.8333, 0.5293], ["N", 0.0, 0.0, 0.5293], ["N", 0.1667, 0.3333, 0.5293], ["N", 0.3333, 0.6667, 0.5293], ["N", 0.3333, 0.1667, 0.5293], ["N", 0.5, 0.5, 0.5293], ["N", 0.6667, 0.8333, 0.5293], ["N", 0.5, 0.0, 0.5293], ["N", 0.6667, 0.3333, 0.5293], ["N", 0.8333, 0.6667, 0.5293], ["N", 0.8333, 0.1667, 0.5293], ["Ga", 0.0, 0.5, 0.4875], ["Ga", 0.1667, 0.8333, 0.4875], ["Ga", 0.0, 0.0, 0.4875], ["Ga", 0.1667, 0.3333, 0.4875], ["Ga", 0.3333, 0.6667, 0.4875], ["Ga", 0.3333, 0.1667, 0.4875], ["Ga", 0.5, 0.5, 0.4875], ["Ga", 0.6667, 0.8333, 0.4875], ["Ga", 0.5, 0.0, 0.4875], ["Ga", 0.6667, 0.3333, 0.4875], ["Ga", 0.8333, 0.6667, 0.4875], ["Ga", 0.8333, 0.1667, 0.4875], ["N", 0.1667, 0.6667, 0.4739], ["N", 0.3333, 1.0, 0.4739], ["N", 0.1667, 0.1667, 0.4739], ["N", 0.3333, 0.5, 0.4739], ["N", 0.5, 0.8333, 0.4739], ["N", 0.5, 0.3333, 0.4739], ["N", 0.6667, 0.6667, 0.4739], ["N", 0.8333, 1.0, 0.4739], ["N", 0.6667, 0.1667, 0.4739], ["N", 0.8333, 0.5, 0.4739], ["N", 0.0, 0.8333, 0.4739], ["N", 1.0, 0.3333, 0.4739], ["Ga", 0.1667, 0.6667, 0.4322], ["Ga", 0.3333, 1.0, 0.4322], ["Ga", 0.1667, 0.1667, 0.4322], ["Ga", 0.3333, 0.5, 0.4322], ["Ga", 0.5, 0.8333, 0.4322], ["Ga", 0.5, 0.3333, 0.4322], ["Ga", 0.6667, 0.6667, 0.4322], ["Ga", 0.8333, 1.0, 0.4322], ["Ga", 0.6667, 0.1667, 0.4322], ["Ga", 0.8333, 0.5, 0.4322], ["Ga", 0.0, 0.8333, 0.4322], ["Ga", 1.0, 0.3333, 0.4322], ["N", 0.0, 0.5, 0.4185], ["N", 0.1667, 0.8333, 0.4185], ["N", 0.0, 0.0, 0.4185], ["N", 0.1667, 0.3333, 0.4185], ["N", 0.3333, 0.6667, 0.4185], ["N", 0.3333, 0.1667, 0.4185], ["N", 0.5, 0.5, 0.4185], ["N", 0.6667, 0.8333, 0.4185], ["N", 0.5, 0.0, 0.4185], ["N", 0.6667, 0.3333, 0.4185], ["N", 0.8333, 0.6667, 0.4185], ["N", 0.8333, 0.1667, 0.4185], ["Ga", 0.0, 0.5, 0.3768], ["Ga", 0.1667, 0.8333, 0.3768], ["Ga", 0.0, 0.0, 0.3768], ["Ga", 0.1667, 0.3333, 0.3768], ["Ga", 0.3333, 0.6667, 0.3768], ["Ga", 0.3333, 0.1667, 0.3768], ["Ga", 0.5, 0.5, 0.3768], ["Ga", 0.6667, 0.8333, 0.3768], ["Ga", 0.5, 0.0, 0.3768], ["Ga", 0.6667, 0.3333, 0.3768], ["Ga", 0.8333, 0.6667, 0.3768], ["Ga", 0.8333, 0.1667, 0.3768], ["N", 0.1667, 0.6667, 0.3631], ["N", 0.3333, 1.0, 0.3631], ["N", 0.1667, 0.1667, 0.3631], ["N", 0.3333, 0.5, 0.3631], ["N", 0.5, 0.8333, 0.3631], ["N", 0.5, 0.3333, 0.3631], ["N", 0.6667, 0.6667, 0.3631], ["N", 0.8333, 1.0, 0.3631], ["N", 0.6667, 0.1667, 0.3631], ["N", 0.8333, 0.5, 0.3631], ["N", 0.0, 0.8333, 0.3631], ["N", 1.0, 0.3333, 0.3631], ["H", 0.3333, 1.0, 0.3414], ["H", 0.1667, 0.1667, 0.3414], ["H", 0.3333, 0.5, 0.3414], ["H", 0.5, 0.8333, 0.3414], ["H", 0.6667, 0.6667, 0.3414], ["H", 0.6667, 0.1667, 0.3414], ["H", 0.8333, 0.5, 0.3414], ["H", 0.0, 0.8333, 0.3414], ["H", 1.0, 0.3333, 0.3414], ["Ga", 0.0028, 0.4964, 0.0028], ["Ga", 0.1613, 0.8285, 0.0012], ["Ga", 0.9982, 0.9945, 0.9973], ["Ga", 0.1607, 0.3242, 0.9986], ["Ga", 0.3347, 0.6601, 0.9998], ["Ga", 0.3379, 0.167, 0.9969], ["Ga", 0.4957, 0.4917, 0.9987], ["Ga", 0.668, 0.8305, 0.0012], ["Ga", 0.4952, 0.9935, 0.0022], ["Ga", 0.6644, 0.328, 0.0039], ["Ga", 0.8266, 0.6591, 0.0021], ["Ga", 0.8285, 0.1566, 0.9997], ["N", 0.1698, 0.665, 0.0139], ["N", 0.329, 0.9961, 0.0129], ["N", 0.1672, 0.1618, 0.0118], ["N", 0.3276, 0.4913, 0.0132], ["N", 0.499, 0.828, 0.0138], ["N", 0.4989, 0.3302, 0.0142], ["N", 0.6608, 0.661, 0.0141], ["N", 0.8338, 0.9952, 0.0138], ["N", 0.663, 0.1594, 0.0147], ["N", 0.8342, 0.4954, 0.0149], ["N", 0.9957, 0.8268, 0.0142], ["N", 0.9958, 0.3252, 0.013], ["Ga", 0.1679, 0.6673, 0.0558], ["Ga", 0.3326, 0.0004, 0.0552], ["Ga", 0.1669, 0.1658, 0.0542], ["Ga", 0.3326, 0.4985, 0.055], ["Ga", 0.5, 0.8323, 0.0557], ["Ga", 0.4987, 0.3329, 0.0556], ["Ga", 0.6654, 0.6657, 0.0557], ["Ga", 0.8341, 0.9994, 0.0553], ["Ga", 0.6669, 0.1656, 0.0561], ["Ga", 0.8337, 0.5001, 0.0564], ["Ga", 0.9996, 0.8334, 0.0555], ["Ga", 0.9999, 0.3315, 0.0554], ["N", 0.0, 0.5, 0.069], ["N", 0.1667, 0.8333, 0.069], ["N", 0.0, 0.0, 0.069], ["N", 0.1667, 0.3333, 0.069], ["N", 0.3333, 0.6667, 0.069], ["N", 0.3333, 0.1667, 0.069], ["N", 0.5, 0.5, 0.069], ["N", 0.6667, 0.8333, 0.069], ["N", 0.5, 0.0, 0.069], ["N", 0.6667, 0.3333, 0.069], ["N", 0.8333, 0.6667, 0.069], ["N", 0.8333, 0.1667, 0.069], ["Ga", 0.0, 0.5, 0.1108], ["Ga", 0.1667, 0.8333, 0.1108], ["Ga", 0.0, 0.0, 0.1108], ["Ga", 0.1667, 0.3333, 0.1108], ["Ga", 0.3333, 0.6667, 0.1108], ["Ga", 0.3333, 0.1667, 0.1108], ["Ga", 0.5, 0.5, 0.1108], ["Ga", 0.6667, 0.8333, 0.1108], ["Ga", 0.5, 0.0, 0.1108], ["Ga", 0.6667, 0.3333, 0.1108], ["Ga", 0.8333, 0.6667, 0.1108], ["Ga", 0.8333, 0.1667, 0.1108], ["N", 0.1667, 0.6667, 0.1244], ["N", 0.3333, 1.0, 0.1244], ["N", 0.1667, 0.1667, 0.1244], ["N", 0.3333, 0.5, 0.1244], ["N", 0.5, 0.8333, 0.1244], ["N", 0.5, 0.3333, 0.1244], ["N", 0.6667, 0.6667, 0.1244], ["N", 0.8333, 1.0, 0.1244], ["N", 0.6667, 0.1667, 0.1244], ["N", 0.8333, 0.5, 0.1244], ["N", 0.0, 0.8333, 0.1244], ["N", 1.0, 0.3333, 0.1244], ["Ga", 0.1667, 0.6667, 0.1661], ["Ga", 0.3333, 1.0, 0.1661], ["Ga", 0.1667, 0.1667, 0.1661], ["Ga", 0.3333, 0.5, 0.1661], ["Ga", 0.5, 0.8333, 0.1661], ["Ga", 0.5, 0.3333, 0.1661], ["Ga", 0.6667, 0.6667, 0.1661], ["Ga", 0.8333, 1.0, 0.1661], ["Ga", 0.6667, 0.1667, 0.1661], ["Ga", 0.8333, 0.5, 0.1661], ["Ga", 0.0, 0.8333, 0.1661], ["Ga", 1.0, 0.3333, 0.1661], ["N", 0.0, 0.5, 0.1798], ["N", 0.1667, 0.8333, 0.1798], ["N", 0.0, 0.0, 0.1798], ["N", 0.1667, 0.3333, 0.1798], ["N", 0.3333, 0.6667, 0.1798], ["N", 0.3333, 0.1667, 0.1798], ["N", 0.5, 0.5, 0.1798], ["N", 0.6667, 0.8333, 0.1798], ["N", 0.5, 0.0, 0.1798], ["N", 0.6667, 0.3333, 0.1798], ["N", 0.8333, 0.6667, 0.1798], ["N", 0.8333, 0.1667, 0.1798], ["Ga", 0.0, 0.5, 0.2215], ["Ga", 0.1667, 0.8333, 0.2215], ["Ga", 0.0, 0.0, 0.2215], ["Ga", 0.1667, 0.3333, 0.2215], ["Ga", 0.3333, 0.6667, 0.2215], ["Ga", 0.3333, 0.1667, 0.2215], ["Ga", 0.5, 0.5, 0.2215], ["Ga", 0.6667, 0.8333, 0.2215], ["Ga", 0.5, 0.0, 0.2215], ["Ga", 0.6667, 0.3333, 0.2215], ["Ga", 0.8333, 0.6667, 0.2215], ["Ga", 0.8333, 0.1667, 0.2215], ["N", 0.1667, 0.6667, 0.2352], ["N", 0.3333, 1.0, 0.2352], ["N", 0.1667, 0.1667, 0.2352], ["N", 0.3333, 0.5, 0.2352], ["N", 0.5, 0.8333, 0.2352], ["N", 0.5, 0.3333, 0.2352], ["N", 0.6667, 0.6667, 0.2352], ["N", 0.8333, 1.0, 0.2352], ["N", 0.6667, 0.1667, 0.2352], ["N", 0.8333, 0.5, 0.2352], ["N", 0.0, 0.8333, 0.2352], ["N", 1.0, 0.3333, 0.2352], ["H", 0.3333, 1.0, 0.2569], ["H", 0.1667, 0.1667, 0.2569], ["H", 0.3333, 0.5, 0.2569], ["H", 0.5, 0.8333, 0.2569], ["H", 0.6667, 0.6667, 0.2569], ["H", 0.6667, 0.1667, 0.2569], ["H", 0.8333, 0.5, 0.2569], ["H", 0.0, 0.8333, 0.2569], ["H", 1.0, 0.3333, 0.2569], ["O", 0.6829, 0.4427, 0.8667], ["O", 0.0299, 0.5098, 0.6373], ["Al", 0.7279, 0.3545, 0.8423], ["O", 0.1332, 0.8004, 0.9598], ["N", 0.9039, 0.7661, 0.6864], ["La", 0.3905, 0.9132, 0.7253], ["Al", 0.3984, 0.5739, 0.755], ["O", 0.0868, 0.1295, 0.9073], ["N", 0.1714, 0.1962, 0.6914], ["O", 0.7179, 0.268, 0.6848], ["Al", 0.9648, 0.7967, 0.949], ["N", 0.0097, 0.218, 0.7336], ["O", 0.2214, 0.9223, 0.8811], ["N", 0.6265, 0.2446, 0.8048], ["Al", 0.8332, 0.0117, 0.6548], ["La", 0.0586, 0.3816, 0.8435], ["Al", 0.9818, 0.7925, 0.7205], ["Al", 0.6378, 0.2802, 0.7633], ["O", 0.7945, 0.1282, 0.9612], ["O", 0.3016, 0.1474, 0.6378], ["O", 0.5059, 0.8492, 0.6918], ["O", 0.645, 0.8092, 0.9594], ["O", 0.2788, 0.5984, 0.8413], ["O", 0.9902, 0.4465, 0.8797], ["O", 0.3534, 0.0452, 0.6904], ["N", 0.0922, 0.7108, 0.7903], ["Al", 0.1514, 0.3388, 0.71], ["N", 0.5986, 0.6725, 0.7531], ["La", 0.3676, 0.6582, 0.8883], ["N", 0.8876, 0.4696, 0.8217], ["La", 0.1694, 0.9524, 0.7761], ["N", 0.449, 0.4729, 0.8516], ["La", 0.7708, 0.5089, 0.6758], ["O", 0.776, 0.952, 0.7845], ["Al", 0.9801, 0.8297, 0.6521], ["N", 0.994, 0.0022, 0.6399], ["La", 0.0034, 0.1342, 0.7782], ["O", 0.6398, 0.643, 0.9098], ["O", 0.7809, 0.6631, 0.7924], ["La", 0.0481, 0.5712, 0.7501], ["O", 0.1943, 0.6792, 0.9111], ["Al", 0.5, 0.8337, 0.9472], ["O", 0.7453, 0.2261, 0.8626], ["La", 0.0106, 0.6637, 0.8834], ["Al", 0.5021, 0.8476, 0.6545], ["Al", 0.6513, 0.6539, 0.9473], ["N", 0.4853, 0.9537, 0.8366], ["La", 0.0834, 0.0021, 0.8549], ["N", 0.8266, 0.3461, 0.7584], ["O", 0.3137, 0.4478, 0.7274], ["La", 0.6988, 0.6659, 0.8597], ["O", 0.9014, 0.224, 0.8093], ["O", 0.3314, 0.0977, 0.8217], ["La", 0.4115, 0.3161, 0.8035], ["La", 0.7189, 0.9978, 0.8327], ["O", 0.928, 0.2377, 0.9122], ["O", 0.8274, 0.9314, 0.8682], ["O", 0.0632, 0.4045, 0.688], ["O", 0.3781, 0.2256, 0.8904], ["Al", 0.6799, 0.1954, 0.651], ["O", 0.5024, 0.0247, 0.6413], ["N", 0.3415, 0.7064, 0.6393], ["O", 0.5241, 0.8693, 0.9105], ["La", 0.6662, 0.7558, 0.7012], ["Al", 0.1027, 0.2875, 0.9204], ["La", 0.324, 0.7563, 0.8027], ["Al", 0.3171, 0.3376, 0.875], ["Al", 0.828, 0.3241, 0.7965], ["O", 0.6958, 0.3256, 0.9641], ["N", 0.5824, 0.7414, 0.8209], ["N", 0.4922, 0.4979, 0.9585], ["N", 0.1619, 0.8423, 0.6416], ["O", 0.0078, 0.9503, 0.7369], ["N", 0.8315, 0.0024, 0.6937], ["La", 0.8442, 0.9874, 0.9193], ["Al", 0.4695, 0.0687, 0.8108], ["O", 0.1437, 0.3104, 0.6369], ["O", 0.548, 0.1547, 0.737], ["O", 0.0093, 0.5211, 0.9622], ["N", 0.3351, 0.6636, 0.9578], ["O", 0.3499, 0.5011, 0.7915], ["La", 0.5676, 0.382, 0.9163], ["Al", 0.9272, 0.6481, 0.811], ["O", 0.6475, 0.1915, 0.9144], ["N", 0.6655, 0.8651, 0.6409], ["O", 0.6653, 0.3308, 0.6349], ["O", 0.8254, 0.4609, 0.9155], ["Al", 0.6596, 0.1556, 0.9502], ["N", 0.8078, 0.6352, 0.9608], ["Al", 0.0153, 0.3489, 0.6529], ["O", 0.3177, 0.6809, 0.7539], ["Al", 0.7058, 0.5834, 0.758], ["O", 0.9368, 0.7401, 0.8432], ["O", 0.5812, 0.4034, 0.7601], ["O", 0.3749, 0.1776, 0.9587], ["Al", 0.1569, 0.1657, 0.6534], ["O", 0.5859, 0.4983, 0.6945], ["O", 0.5108, 0.9901, 0.9617], ["Al", 0.3303, 0.4854, 0.946], ["Al", 0.1726, 0.681, 0.6448], ["La", 0.4599, 0.0385, 0.8792], ["O", 0.8569, 0.6728, 0.6341], ["La", 0.4062, 0.2762, 0.7172], ["Al", 0.0033, 0.0708, 0.7114], ["O", 0.1654, 0.3412, 0.958], ["N", 0.2777, 0.4282, 0.907], ["O", 0.0428, 0.9938, 0.8079], ["O", 0.1729, 0.2485, 0.8508], ["Al", 0.3266, 0.0126, 0.6546], ["Al", 0.1703, 0.6641, 0.9476], ["Al", 0.8411, 0.4882, 0.9519], ["La", 0.2127, 0.0395, 0.9267], ["Al", 0.6835, 0.7684, 0.7876], ["O", 0.2852, 0.1958, 0.7639], ["Al", 0.4203, 0.5762, 0.8261], ["Al", 0.8294, 0.3111, 0.897], ["N", 0.9881, 0.9658, 0.9582], ["La", 0.7854, 0.1756, 0.72], ["O", 0.9684, 0.8102, 0.9119], ["O", 0.3949, 0.9649, 0.7792], ["O", 0.1399, 0.7933, 0.7283], ["O", 0.8564, 0.629, 0.7372], ["N", 0.8421, 0.1863, 0.6406]]}, "structure_after_r2scan": {"lattice_angstrom": [[9.567, 5.524, 0.0], [-9.567, 5.524, 0.0], [0.0, 0.0, 46.895]], "sites_fractional": [["Ga", 0.0004, 0.5031, 0.5965], ["Ga", 0.1657, 0.8396, 0.5995], ["Ga", 0.9987, 0.003, 0.5995], ["Ga", 0.1656, 0.334, 0.5973], ["Ga", 0.3397, 0.6767, 0.6004], ["Ga", 0.3306, 0.1685, 0.598], ["Ga", 0.5018, 0.505, 0.5915], ["Ga", 0.6693, 0.8416, 0.6017], ["Ga", 0.503, 0.0037, 0.5982], ["Ga", 0.6692, 0.3371, 0.5971], ["Ga", 0.8371, 0.6696, 0.5966], ["Ga", 0.8373, 0.1702, 0.5997], ["N", 0.1683, 0.6723, 0.585], ["N", 0.3359, 0.0041, 0.5853], ["N", 0.1673, 0.1694, 0.5841], ["N", 0.3334, 0.5047, 0.5854], ["N", 0.5032, 0.8387, 0.5845], ["N", 0.4987, 0.3352, 0.5847], ["N", 0.6685, 0.6725, 0.5849], ["N", 0.8348, 0.004, 0.5846], ["N", 0.6685, 0.1684, 0.5846], ["N", 0.8345, 0.5014, 0.5834], ["N", 0.0031, 0.8397, 0.5838], ["N", 0.0015, 0.3372, 0.584], ["Ga", 0.1673, 0.6682, 0.5434], ["Ga", 0.3336, 0.9996, 0.5433], ["Ga", 0.1657, 0.166, 0.5429], ["Ga", 0.3313, 0.5009, 0.5427], ["Ga", 0.501, 0.8343, 0.5434], ["Ga", 0.4996, 0.3318, 0.5423], ["Ga", 0.6689, 0.6702, 0.5426], ["Ga", 0.8335, 0.0005, 0.5436], ["Ga", 0.6673, 0.1658, 0.5432], ["Ga", 0.834, 0.5002, 0.5423], ["Ga", 0.0015, 0.8353, 0.5429], ["Ga", 0.9991, 0.3329, 0.5428], ["N", 0.0, 0.5, 0.5293], ["N", 0.1667, 0.8333, 0.5293], ["N", 0.0, 0.0, 0.5293], ["N", 0.1667, 0.3333, 0.5293], ["N", 0.3333, 0.6667, 0.5293], ["N", 0.3333, 0.1667, 0.5293], ["N", 0.5, 0.5, 0.5293], ["N", 0.6667, 0.8333, 0.5293], ["N", 0.5, 0.0, 0.5293], ["N", 0.6667, 0.3333, 0.5293], ["N", 0.8333, 0.6667, 0.5293], ["N", 0.8333, 0.1667, 0.5293], ["Ga", 0.0, 0.5, 0.4875], ["Ga", 0.1667, 0.8333, 0.4875], ["Ga", 0.0, 0.0, 0.4875], ["Ga", 0.1667, 0.3333, 0.4875], ["Ga", 0.3333, 0.6667, 0.4875], ["Ga", 0.3333, 0.1667, 0.4875], ["Ga", 0.5, 0.5, 0.4875], ["Ga", 0.6667, 0.8333, 0.4875], ["Ga", 0.5, 0.0, 0.4875], ["Ga", 0.6667, 0.3333, 0.4875], ["Ga", 0.8333, 0.6667, 0.4875], ["Ga", 0.8333, 0.1667, 0.4875], ["N", 0.1667, 0.6667, 0.4739], ["N", 0.3333, 1.0, 0.4739], ["N", 0.1667, 0.1667, 0.4739], ["N", 0.3333, 0.5, 0.4739], ["N", 0.5, 0.8333, 0.4739], ["N", 0.5, 0.3333, 0.4739], ["N", 0.6667, 0.6667, 0.4739], ["N", 0.8333, 1.0, 0.4739], ["N", 0.6667, 0.1667, 0.4739], ["N", 0.8333, 0.5, 0.4739], ["N", 0.0, 0.8333, 0.4739], ["N", 1.0, 0.3333, 0.4739], ["Ga", 0.1667, 0.6667, 0.4322], ["Ga", 0.3333, 1.0, 0.4322], ["Ga", 0.1667, 0.1667, 0.4322], ["Ga", 0.3333, 0.5, 0.4322], ["Ga", 0.5, 0.8333, 0.4322], ["Ga", 0.5, 0.3333, 0.4322], ["Ga", 0.6667, 0.6667, 0.4322], ["Ga", 0.8333, 1.0, 0.4322], ["Ga", 0.6667, 0.1667, 0.4322], ["Ga", 0.8333, 0.5, 0.4322], ["Ga", 0.0, 0.8333, 0.4322], ["Ga", 1.0, 0.3333, 0.4322], ["N", 0.0, 0.5, 0.4185], ["N", 0.1667, 0.8333, 0.4185], ["N", 0.0, 0.0, 0.4185], ["N", 0.1667, 0.3333, 0.4185], ["N", 0.3333, 0.6667, 0.4185], ["N", 0.3333, 0.1667, 0.4185], ["N", 0.5, 0.5, 0.4185], ["N", 0.6667, 0.8333, 0.4185], ["N", 0.5, 0.0, 0.4185], ["N", 0.6667, 0.3333, 0.4185], ["N", 0.8333, 0.6667, 0.4185], ["N", 0.8333, 0.1667, 0.4185], ["Ga", 0.0, 0.5, 0.3768], ["Ga", 0.1667, 0.8333, 0.3768], ["Ga", 0.0, 0.0, 0.3768], ["Ga", 0.1667, 0.3333, 0.3768], ["Ga", 0.3333, 0.6667, 0.3768], ["Ga", 0.3333, 0.1667, 0.3768], ["Ga", 0.5, 0.5, 0.3768], ["Ga", 0.6667, 0.8333, 0.3768], ["Ga", 0.5, 0.0, 0.3768], ["Ga", 0.6667, 0.3333, 0.3768], ["Ga", 0.8333, 0.6667, 0.3768], ["Ga", 0.8333, 0.1667, 0.3768], ["N", 0.1667, 0.6667, 0.3631], ["N", 0.3333, 1.0, 0.3631], ["N", 0.1667, 0.1667, 0.3631], ["N", 0.3333, 0.5, 0.3631], ["N", 0.5, 0.8333, 0.3631], ["N", 0.5, 0.3333, 0.3631], ["N", 0.6667, 0.6667, 0.3631], ["N", 0.8333, 1.0, 0.3631], ["N", 0.6667, 0.1667, 0.3631], ["N", 0.8333, 0.5, 0.3631], ["N", 0.0, 0.8333, 0.3631], ["N", 1.0, 0.3333, 0.3631], ["H", 0.3333, 1.0, 0.3414], ["H", 0.1667, 0.1667, 0.3414], ["H", 0.3333, 0.5, 0.3414], ["H", 0.5, 0.8333, 0.3414], ["H", 0.6667, 0.6667, 0.3414], ["H", 0.6667, 0.1667, 0.3414], ["H", 0.8333, 0.5, 0.3414], ["H", 0.0, 0.8333, 0.3414], ["H", 1.0, 0.3333, 0.3414], ["Ga", 0.0031, 0.4976, 0.0022], ["Ga", 0.1615, 0.8293, 0.0006], ["Ga", 0.9986, 0.9955, 0.9969], ["Ga", 0.1611, 0.3257, 0.9986], ["Ga", 0.3358, 0.6615, 0.9999], ["Ga", 0.3381, 0.1679, 0.9969], ["Ga", 0.496, 0.493, 0.9985], ["Ga", 0.6689, 0.832, 0.001], ["Ga", 0.4956, 0.9953, 0.0021], ["Ga", 0.6652, 0.3294, 0.0034], ["Ga", 0.827, 0.6603, 0.0016], ["Ga", 0.8281, 0.1575, 0.9995], ["N", 0.1701, 0.6659, 0.0138], ["N", 0.3289, 0.9963, 0.013], ["N", 0.1676, 0.1634, 0.012], ["N", 0.3282, 0.4925, 0.0134], ["N", 0.5001, 0.8298, 0.014], ["N", 0.4999, 0.3314, 0.0142], ["N", 0.6618, 0.6625, 0.0142], ["N", 0.8343, 0.9966, 0.0139], ["N", 0.6631, 0.161, 0.0148], ["N", 0.835, 0.4967, 0.0148], ["N", 0.9964, 0.8274, 0.0142], ["N", 0.996, 0.3266, 0.0129], ["Ga", 0.1679, 0.6674, 0.0555], ["Ga", 0.3323, 0.0003, 0.055], ["Ga", 0.1669, 0.166, 0.0539], ["Ga", 0.3326, 0.4985, 0.0548], ["Ga", 0.5001, 0.8326, 0.0555], ["Ga", 0.4989, 0.3331, 0.0553], ["Ga", 0.6655, 0.6658, 0.0554], ["Ga", 0.8342, 0.9995, 0.0551], ["Ga", 0.6668, 0.1658, 0.0559], ["Ga", 0.8338, 0.5003, 0.0561], ["Ga", 0.9995, 0.8334, 0.0552], ["Ga", 0.9998, 0.3317, 0.055], ["N", 0.0, 0.5, 0.069], ["N", 0.1667, 0.8333, 0.069], ["N", 0.0, 0.0, 0.069], ["N", 0.1667, 0.3333, 0.069], ["N", 0.3333, 0.6667, 0.069], ["N", 0.3333, 0.1667, 0.069], ["N", 0.5, 0.5, 0.069], ["N", 0.6667, 0.8333, 0.069], ["N", 0.5, 0.0, 0.069], ["N", 0.6667, 0.3333, 0.069], ["N", 0.8333, 0.6667, 0.069], ["N", 0.8333, 0.1667, 0.069], ["Ga", 0.0, 0.5, 0.1108], ["Ga", 0.1667, 0.8333, 0.1108], ["Ga", 0.0, 0.0, 0.1108], ["Ga", 0.1667, 0.3333, 0.1108], ["Ga", 0.3333, 0.6667, 0.1108], ["Ga", 0.3333, 0.1667, 0.1108], ["Ga", 0.5, 0.5, 0.1108], ["Ga", 0.6667, 0.8333, 0.1108], ["Ga", 0.5, 0.0, 0.1108], ["Ga", 0.6667, 0.3333, 0.1108], ["Ga", 0.8333, 0.6667, 0.1108], ["Ga", 0.8333, 0.1667, 0.1108], ["N", 0.1667, 0.6667, 0.1244], ["N", 0.3333, 1.0, 0.1244], ["N", 0.1667, 0.1667, 0.1244], ["N", 0.3333, 0.5, 0.1244], ["N", 0.5, 0.8333, 0.1244], ["N", 0.5, 0.3333, 0.1244], ["N", 0.6667, 0.6667, 0.1244], ["N", 0.8333, 1.0, 0.1244], ["N", 0.6667, 0.1667, 0.1244], ["N", 0.8333, 0.5, 0.1244], ["N", 0.0, 0.8333, 0.1244], ["N", 1.0, 0.3333, 0.1244], ["Ga", 0.1667, 0.6667, 0.1661], ["Ga", 0.3333, 1.0, 0.1661], ["Ga", 0.1667, 0.1667, 0.1661], ["Ga", 0.3333, 0.5, 0.1661], ["Ga", 0.5, 0.8333, 0.1661], ["Ga", 0.5, 0.3333, 0.1661], ["Ga", 0.6667, 0.6667, 0.1661], ["Ga", 0.8333, 1.0, 0.1661], ["Ga", 0.6667, 0.1667, 0.1661], ["Ga", 0.8333, 0.5, 0.1661], ["Ga", 0.0, 0.8333, 0.1661], ["Ga", 1.0, 0.3333, 0.1661], ["N", 0.0, 0.5, 0.1798], ["N", 0.1667, 0.8333, 0.1798], ["N", 0.0, 0.0, 0.1798], ["N", 0.1667, 0.3333, 0.1798], ["N", 0.3333, 0.6667, 0.1798], ["N", 0.3333, 0.1667, 0.1798], ["N", 0.5, 0.5, 0.1798], ["N", 0.6667, 0.8333, 0.1798], ["N", 0.5, 0.0, 0.1798], ["N", 0.6667, 0.3333, 0.1798], ["N", 0.8333, 0.6667, 0.1798], ["N", 0.8333, 0.1667, 0.1798], ["Ga", 0.0, 0.5, 0.2215], ["Ga", 0.1667, 0.8333, 0.2215], ["Ga", 0.0, 0.0, 0.2215], ["Ga", 0.1667, 0.3333, 0.2215], ["Ga", 0.3333, 0.6667, 0.2215], ["Ga", 0.3333, 0.1667, 0.2215], ["Ga", 0.5, 0.5, 0.2215], ["Ga", 0.6667, 0.8333, 0.2215], ["Ga", 0.5, 0.0, 0.2215], ["Ga", 0.6667, 0.3333, 0.2215], ["Ga", 0.8333, 0.6667, 0.2215], ["Ga", 0.8333, 0.1667, 0.2215], ["N", 0.1667, 0.6667, 0.2352], ["N", 0.3333, 1.0, 0.2352], ["N", 0.1667, 0.1667, 0.2352], ["N", 0.3333, 0.5, 0.2352], ["N", 0.5, 0.8333, 0.2352], ["N", 0.5, 0.3333, 0.2352], ["N", 0.6667, 0.6667, 0.2352], ["N", 0.8333, 1.0, 0.2352], ["N", 0.6667, 0.1667, 0.2352], ["N", 0.8333, 0.5, 0.2352], ["N", 0.0, 0.8333, 0.2352], ["N", 1.0, 0.3333, 0.2352], ["H", 0.3333, 1.0, 0.2569], ["H", 0.1667, 0.1667, 0.2569], ["H", 0.3333, 0.5, 0.2569], ["H", 0.5, 0.8333, 0.2569], ["H", 0.6667, 0.6667, 0.2569], ["H", 0.6667, 0.1667, 0.2569], ["H", 0.8333, 0.5, 0.2569], ["H", 0.0, 0.8333, 0.2569], ["H", 1.0, 0.3333, 0.2569], ["O", 0.6787, 0.4416, 0.8664], ["O", 0.0331, 0.5101, 0.6369], ["Al", 0.7272, 0.3556, 0.842], ["O", 0.1338, 0.8012, 0.9596], ["N", 0.9041, 0.7646, 0.6865], ["La", 0.3891, 0.9146, 0.7262], ["Al", 0.4013, 0.5776, 0.7553], ["O", 0.085, 0.1337, 0.907], ["N", 0.1713, 0.1989, 0.6916], ["O", 0.7244, 0.2683, 0.6855], ["Al", 0.9642, 0.7979, 0.9484], ["N", 0.0091, 0.223, 0.7332], ["O", 0.2236, 0.9264, 0.8821], ["N", 0.6274, 0.2474, 0.8053], ["Al", 0.8347, 0.0116, 0.6553], ["La", 0.0635, 0.3915, 0.8426], ["Al", 0.9813, 0.7949, 0.7208], ["Al", 0.6359, 0.2833, 0.764], ["O", 0.7915, 0.1275, 0.9615], ["O", 0.3029, 0.1479, 0.6377], ["O", 0.5106, 0.8568, 0.6923], ["O", 0.6453, 0.8102, 0.96], ["O", 0.2851, 0.6098, 0.8416], ["O", 0.9932, 0.4492, 0.8797], ["O", 0.3554, 0.0468, 0.6904], ["N", 0.0948, 0.712, 0.7904], ["Al", 0.1541, 0.3436, 0.7102], ["N", 0.6009, 0.676, 0.7536], ["La", 0.3822, 0.6619, 0.8879], ["N", 0.8876, 0.473, 0.8219], ["La", 0.1666, 0.9528, 0.7766], ["N", 0.4504, 0.485, 0.8534], ["La", 0.7722, 0.5091, 0.6768], ["O", 0.7751, 0.9583, 0.7829], ["Al", 0.9812, 0.8293, 0.6526], ["N", 0.9958, 0.0022, 0.6402], ["La", 0.0081, 0.1419, 0.7781], ["O", 0.6377, 0.6505, 0.9097], ["O", 0.784, 0.6678, 0.7927], ["La", 0.0473, 0.5723, 0.7501], ["O", 0.2035, 0.6831, 0.911], ["Al", 0.5019, 0.8367, 0.9473], ["O", 0.7472, 0.2295, 0.8625], ["La", 0.0213, 0.6712, 0.8831], ["Al", 0.5052, 0.8493, 0.6551], ["Al", 0.6507, 0.6558, 0.9471], ["N", 0.4884, 0.9569, 0.8364], ["La", 0.0874, 0.008, 0.8547], ["N", 0.8242, 0.3496, 0.7583], ["O", 0.3156, 0.4493, 0.7282], ["La", 0.7055, 0.6724, 0.8593], ["O", 0.9058, 0.2322, 0.8088], ["O", 0.3323, 0.0993, 0.8231], ["La", 0.4087, 0.3177, 0.8049], ["La", 0.7237, 0.0057, 0.8322], ["O", 0.9254, 0.2405, 0.9131], ["O", 0.829, 0.9363, 0.8683], ["O", 0.077, 0.4172, 0.6873], ["O", 0.3746, 0.2296, 0.8902], ["Al", 0.6844, 0.1969, 0.6519], ["O", 0.5048, 0.0269, 0.6411], ["N", 0.344, 0.7082, 0.6397], ["O", 0.5331, 0.8762, 0.9111], ["La", 0.6685, 0.7556, 0.7023], ["Al", 0.1005, 0.291, 0.9205], ["La", 0.329, 0.7612, 0.8022], ["Al", 0.3154, 0.3431, 0.8751], ["Al", 0.8288, 0.3294, 0.7964], ["O", 0.6989, 0.3277, 0.9641], ["N", 0.59, 0.7482, 0.8211], ["N", 0.4921, 0.5001, 0.9585], ["N", 0.1642, 0.8421, 0.642], ["O", 0.0065, 0.9528, 0.7367], ["N", 0.832, 0.0032, 0.6939], ["La", 0.8427, 0.9883, 0.9182], ["Al", 0.47, 0.0722, 0.8111], ["O", 0.1456, 0.3102, 0.6367], ["O", 0.5431, 0.1584, 0.7377], ["O", 0.0105, 0.5243, 0.9619], ["N", 0.3371, 0.6666, 0.9583], ["O", 0.3526, 0.5088, 0.7921], ["La", 0.5679, 0.3856, 0.9146], ["Al", 0.9299, 0.651, 0.8111], ["O", 0.6461, 0.1957, 0.9142], ["N", 0.6672, 0.8676, 0.6407], ["O", 0.6675, 0.33, 0.6354], ["O", 0.8274, 0.4646, 0.915], ["Al", 0.6597, 0.1576, 0.9495], ["N", 0.8072, 0.6364, 0.9605], ["Al", 0.0194, 0.3505, 0.6534], ["O", 0.3237, 0.6867, 0.7534], ["Al", 0.7058, 0.5856, 0.7588], ["O", 0.9435, 0.7444, 0.8433], ["O", 0.5793, 0.4065, 0.7613], ["O", 0.3743, 0.1757, 0.9591], ["Al", 0.1585, 0.1663, 0.6539], ["O", 0.5878, 0.4978, 0.6946], ["O", 0.5114, 0.9922, 0.9619], ["Al", 0.3301, 0.4874, 0.9458], ["Al", 0.1743, 0.6798, 0.6463], ["La", 0.4613, 0.0389, 0.8786], ["O", 0.8595, 0.6731, 0.6342], ["La", 0.4051, 0.2777, 0.7186], ["Al", 0.0036, 0.0753, 0.7115], ["O", 0.1654, 0.3447, 0.9584], ["N", 0.2768, 0.4297, 0.9075], ["O", 0.0395, 0.9953, 0.808], ["O", 0.1771, 0.2558, 0.8497], ["Al", 0.3286, 0.0141, 0.6549], ["Al", 0.1734, 0.6665, 0.947], ["Al", 0.8417, 0.4902, 0.9511], ["La", 0.2118, 0.0436, 0.9264], ["Al", 0.6882, 0.7754, 0.7875], ["O", 0.2817, 0.199, 0.7654], ["Al", 0.4263, 0.5852, 0.8265], ["Al", 0.8313, 0.3155, 0.8966], ["N", 0.9888, 0.9662, 0.9582], ["La", 0.7778, 0.1668, 0.7219], ["O", 0.9664, 0.811, 0.9115], ["O", 0.3948, 0.971, 0.7794], ["O", 0.1392, 0.7956, 0.728], ["O", 0.8545, 0.6322, 0.7373], ["N", 0.8459, 0.1881, 0.6408]]}, "definitions": "The barrier for holes is the channel's valence edge less the insulator's, and that for electrons is the insulator's conduction edge less the channel's. By our own rule, the glass's valence edge passes over one filled level for every 20 anions, which in oxides usually puts it 0.2 to 0.7 eV under the highest, and with nitrogen can put it further. Its conduction edge passes over up to as many empty levels that are spread over fewer than ten atoms.", "run_times": ["r²SCAN and HSE06 on the channel's crystal (4 atoms): 11 s on 16 vCPUs (Intel Xeon).", "melt, quench and vibrations of the glass with PET-MAD, 6 runs (115 atoms): 1,053 to 2,786 s each on 4 vCPUs (AMD EPYC, Intel Xeon).", "r²SCAN relaxation of the glass in the DFT code, 6 runs (115 atoms): 162 to 498 s each on 16 vCPUs (AMD EPYC, Intel Xeon).", "levels of the glass in the DFT code, once with HSE06 and twice with dielectric-dependent PBE0, 6 runs (115 atoms): 382 to 1,096 s each on 16 vCPUs (AMD EPYC, Intel Xeon).", "melt and quench of the insulator on the channel with PET-MAD, 10 runs (291 atoms): 947 to 2,076 s each on 16 vCPUs (AMD EPYC).", "r²SCAN relaxation of the stack in the DFT code, 10 runs (381 atoms): 476 to 1,132 s each on 16 vCPUs (Intel Xeon)."]}